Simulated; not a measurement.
{"formula": "NiTiF6", "space_group": "Fm-3m", "property": "altermagnetism and spin splitting", "method": {"name": "r²SCAN+U (U = 2.4 eV on Ni and 1.4 eV on Ti)", "program": "dft", "known_error": "Its classing of a given order agreed with a second analysis for all 137 antiferromagnets in our tests, so it is as sure as the calculated order and structure."}, "notes": ["In the calculated order, spins are opposed in half of the Ni–Ni pairs at 5.46 Å and in all at 7.72 Å. The real crystal's pattern can be another.", "The remaining notes are on the crystal's structure and ground state.", "In our tests on five chlorides and bromides, the gap in r²SCAN with a U was up to 1.5 eV too narrow. We have tested no fluoride, whose gap may be several eV too narrow.", "r²SCAN+U can choose the wrong magnetic order, or give one to a crystal that really has none."], "caution": "The crystal's structure or ground state is in some doubt; see the notes after the results.", "structure": {"cell": {"a": 7.72}, "sites": [["Ni", "4a", 0, 0, 0], ["Ti", "4b", 0.5, 0.5, 0.5], ["F", "24e", 0.2578, 0, 0]], "relaxed_in": "r²SCAN+U (U = 2.4 eV on Ni and 1.4 eV on Ti)", "starting_structure": "a calculated one from the Alexandria database"}, "values": {"is_altermagnet": false, "largest_spin_moment_within_a_sphere_μB": 1.77}, "ground_state": {"method": "r²SCAN+U", "program": "dft", "energy_above_hull_meV_per_atom": 11, "magnetic_order": "antiferromagnetic"}, "notes_on_the_results": {"notes": ["It isn't an altermagnet, since a translation takes one spin's atoms to the other's, which makes the two spins' bands the same at every k-point. None of the orders that were searched is one.", "The remaining notes are on the crystal's structure and ground state.", "The crystal lies 11 meV per atom above another structure of this formula, one from our own calculations in space group R-3."]}}